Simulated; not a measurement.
{"series": "Metals at charge +1 in amorphous As₂Se₃", "what_changes": "the metal", "about": "These values are gathered from the members' own records, and the series may have further members that aren't given here. A pair of members is compared in the methods that have both. The methods disagree on it if two put it in opposite orders, each by more than any stated margin, and it's otherwise too close to tell if one is within that margin. Signs are counted likewise. A percentage is null where the mean size is within the margin. Agreement between methods doesn't show that they're right.", "quantities": [{"quantity": "the barrier to moving 10 Å from the lowest site, in eV", "methods_and_checks": ["Plane-wave PAW DFT, at Γ, as means over one to four periodic amorphous cells. The cells were quenched by a learned potential, or built by bond switching with an assumed chemistry and annealed by one, and then relaxed by DFT. r²SCAN found the structures. The other methods are single points at its lowest sites and its one or two highest tops, and may themselves prefer others. DD-PBE0 is PBE0 with 1/ε∞ of exact exchange. The guest is one added atom, and a charge is the whole cell's. The barriers missed their check, as singly charged ions' barriers in SiO₂ and As₂Se₃ were about a quarter too low, and most other films and charges are unchecked. Cells scatter by about 20%, and barriers over 2.8 eV are usually too high, as lower chains are missed."], "members": [{"member": "Li", "note": "r²SCAN's cells give 0.75 and 0.40. Some have doubts on their state or path.", "r²SCAN": 0.58, "r²SCAN+rVV10": 0.58, "HSE06": 0.58}, {"member": "Na", "note": "r²SCAN's cells give 0.57 and 0.65. Some have doubts on their state or path.", "r²SCAN": 0.61, "r²SCAN+rVV10": 0.61, "PBEsol": 0.49, "HSE06": 0.62, "DD-PBE0": 0.59}, {"member": "Al", "note": "Some have doubts on their state or path.", "r²SCAN+rVV10": 1.82, "PBEsol": 1.52}, {"member": "K", "note": "Some have doubts on their state or path.", "r²SCAN": 0.83, "r²SCAN+rVV10": 0.83, "PBEsol": 0.56, "DD-PBE0": 0.76}, {"member": "Sc", "note": "Some have doubts on their state or path.", "PBEsol": 2.05, "HSE06": 2.39}, {"member": "Ti", "note": "Some have doubts on their state or path.", "r²SCAN": 2.05, "r²SCAN+rVV10": 2.04, "PBEsol": 1.99}, {"member": "Mn", "note": "Some have doubts on their state or path.", "r²SCAN": 1.29, "r²SCAN+rVV10": 1.31, "HSE06": 0.99, "DD-PBE0": 1.19}, {"member": "Co", "note": "Some have doubts on their state or path.", "r²SCAN": 1.21, "r²SCAN+rVV10": 1.2, "PBEsol": 1.05, "HSE06": 1.31, "DD-PBE0": 1.21}, {"member": "Ni", "note": "Some have doubts on their state or path.", "r²SCAN": 0.98, "r²SCAN+rVV10": 0.97, "PBEsol": 1.1, "HSE06": 1.12, "DD-PBE0": 1.0}, {"member": "Cu", "note": "r²SCAN's cells give 0.80 and 0.78. Some have doubts on their state or path.", "r²SCAN": 0.79, "r²SCAN+rVV10": 0.79, "PBEsol": 0.83, "DD-PBE0": 0.76}, {"member": "Rb", "note": "Some have doubts on their state or path.", "r²SCAN": 1.07, "r²SCAN+rVV10": 1.07, "PBEsol": 0.83, "HSE06": 1.04, "DD-PBE0": 1.01}, {"member": "Y", "note": "Some have doubts on their state or path.", "r²SCAN": 1.94, "r²SCAN+rVV10": 1.92, "PBEsol": 1.67, "HSE06": 2.06, "DD-PBE0": 1.91}, {"member": "Nb", "note": "Some have doubts on their state or path.", "r²SCAN": 3.96, "r²SCAN+rVV10": 3.93, "PBEsol": 3.52, "HSE06": 4.54, "DD-PBE0": 4.03}, {"member": "Mo", "note": "Some have doubts on their state or path.", "r²SCAN+rVV10": 2.88, "PBEsol": 2.24, "HSE06": 2.91, "DD-PBE0": 2.8}, {"member": "Ru", "note": "Some have doubts on their state or path.", "r²SCAN": 2.48, "r²SCAN+rVV10": 2.49, "PBEsol": 2.15, "HSE06": 2.5}, {"member": "Rh", "note": "Some have doubts on their state or path.", "r²SCAN": 1.95, "PBEsol": 1.74, "HSE06": 2.1}, {"member": "Ag", "note": "r²SCAN's cells give 0.68 and 0.53. Some have doubts on their state or path.", "r²SCAN": 0.6, "r²SCAN+rVV10": 0.61, "HSE06": 0.59, "DD-PBE0": 0.59}, {"member": "In", "note": "Some have doubts on their state or path.", "r²SCAN+rVV10": 1.62, "PBEsol": 1.39, "HSE06": 1.7, "DD-PBE0": 1.57}, {"member": "Sb", "note": "Some have doubts on their state or path.", "r²SCAN": 2.05, "r²SCAN+rVV10": 2.02, "HSE06": 2.17, "DD-PBE0": 1.98}, {"member": "Cs", "r²SCAN": 1.47, "PBEsol": 0.89, "HSE06": 1.55, "DD-PBE0": 1.34}, {"member": "La", "note": "Some have doubts on their state or path.", "r²SCAN": 2.18, "r²SCAN+rVV10": 2.15, "PBEsol": 1.74, "HSE06": 2.27, "DD-PBE0": 2.09}, {"member": "Ta", "note": "Some have doubts on their state or path.", "r²SCAN": 3.15, "r²SCAN+rVV10": 3.14, "PBEsol": 2.71, "HSE06": 3.66, "DD-PBE0": 3.22}, {"member": "W", "note": "Some have doubts on their state or path.", "r²SCAN": 2.24, "HSE06": 2.55, "DD-PBE0": 2.36}, {"member": "Ir", "note": "Some have doubts on their state or path.", "r²SCAN": 2.81, "r²SCAN+rVV10": 2.83, "PBEsol": 2.83, "HSE06": 3.12, "DD-PBE0": 2.85}, {"member": "Au", "note": "r²SCAN's cells give 0.85 and 0.92. Some have doubts on their state or path.", "r²SCAN": 0.88, "r²SCAN+rVV10": 0.87, "PBEsol": 0.69, "HSE06": 0.93}, {"member": "Tl", "note": "r²SCAN's cells give 0.74 and 0.96. Some have doubts on their state or path.", "PBEsol": 0.69, "HSE06": 0.89}, {"member": "Bi", "note": "Some have doubts on their state or path.", "r²SCAN": 2.02, "r²SCAN+rVV10": 1.99, "PBEsol": 1.4, "HSE06": 2.07, "DD-PBE0": 1.9}]}]}